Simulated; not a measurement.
{"formula": "Ca2RuSn2", "space_group": "C2/m", "property": "optical response and colour of a metal", "method": {"name": "r²SCAN", "program": "dft", "known_error": "In our tests on 21 metals, its reflectance near 633 nm missed the measured one by 4 percentage points in the median, but by 19 to 28 in copper, TiN and AuAl₂, and in an earlier test by 38 in VN."}, "notes": ["The spectrum is that of independent particles, without local fields or spin–orbit coupling. The free electrons' damping isn't calculated, but taken as 0.1 eV. The transitions between bands are smeared by 0.1 eV, and their lifetimes, which would smooth peaks and dips, are left out.", "A reflectance is a flat surface's at normal incidence, and the colour is that of its mirror reflection in daylight. They and ε are means over polarisations. The film is free-standing and has that mean ε, and the sunlight is AM1.5G. The sphere is far smaller than the wavelength, and a value for a range is a mean over photon energy.", "The lowest plasmon is taken as the first energy at which ε₁ rises through zero with an ε₂ under 2, or under 5 if that zero is sharp. The strongest peak of energy loss can lie far higher. Over 8 eV ε₁ often grazes zero, so the plasmon can be many eV wide, and another zero could have counted. Its energy hasn't been tested against measurement."], "values": {"unscreened_plasma_energy_of_free_electrons_eV": 2.38, "least_unscreened_plasma_energy_over_polarisations_eV": 1.75, "polarisation_of_plasmon_and_onset": "in the direction in which the crystal conducts best", "lowest_plasmon_eV": 13.44, "interband_onset_eV": null, "reflectance_percent": {"450 nm": 45, "550 nm": 46, "633 nm": 46, "650 nm": 47}, "permittivity_at_633_nm": {"ε1": 1.7, "ε2": 14}, "interband_ε2": {"0.5 eV": 34, "0.75 eV": 24, "1 eV": 19, "1.25 eV": 18, "1.5 eV": 18, "2 eV": 14, "3 eV": 9.0, "5 eV": 6.1}, "colour_CIELAB": {"L*": 74, "a*": -1, "b*": 1, "C*": 1}, "sunlight_absorbed_by_an_opaque_piece_percent": 51, "daylight_through_a_10_nm_film_percent": 33, "width_of_hyperbolic_range_eV": 0.0, "absorption_of_a_small_sphere_in_water_um2_per_um3": {"400 to 700 nm": 20, "700 to 1350 nm": 6.7}, "mean_interband_ε2_from_800_to_2500_nm": 22}, "structure": {"cell": {"a": 11.32, "b": 4.662, "c": 11.181, "beta": 119.45}, "sites": [["Ca", "4i", 0, 0, 0.1668], ["Ca", "4i", 0.1857, 0, 0.605], ["Ru", "4i", 0.277, 0, 0.1237], ["Sn", "4i", 0.3414, 0, 0.9277], ["Sn", "4i", 0.4965, 0, 0.6312]], "relaxed_in": "r²SCAN", "starting_structure": "a calculated one from the Open Quantum Materials Database"}, "ground_state": {"method": "r²SCAN", "program": "dft", "energy_above_hull_meV_per_atom": 83, "magnetic_order": "none"}, "notes_on_the_results": {"notes": ["The free electrons' plasma energy is 2.38 eV (3.0 along b, 2.2 nearly perpendicular to the ab plane and 1.7 at 7° from a). The plasmon is given for light polarised in the direction in which the crystal conducts best. That polarisation's ε₁ first rises through zero at 1.01 eV, but with an ε₂ of 15 that is too damped to count as a plasmon. The lowest zero that is sharp, or has little loss, is the plasmon at 13.44 eV.", "For light polarised in the direction in which the crystal conducts best, the ε₂ of the transitions between bands is already over 1 at 0.3 eV, the lowest energy that is looked at, so no onset is given. A clear window, in which it stays under 1 just above the plasmon, is looked for only where the plasmon lies under 5 eV.", "At 633 nm, by axis, ε is −1.7 + 16i at 40° from c, −0.54 + 13i along b and 7.5 + 12i at 11° from a. Depending on the polarisation, the reflectance runs from 39 to 52%, a contrast of 13 points.", "The absorption of a small sphere of it in water has no strong, clear peak between 0.5 and 5 eV, but rises to 63 μm² per μm³ by 5 eV. The sphere's plasmon needs ε₁ near −3.5 and a small ε₂.", "From 1.45 eV to 3.76 eV, ε₁ is negative for one polarisation and positive for another, and that is the widest of several such stretches. But to count as hyperbolic it has to be larger in size than ε₂ in both, and no such range is 0.05 eV wide. Within that stretch it comes nearest at 2.49 eV, where ε is −5.3 + 13i nearly perpendicular to the ab plane and 5.5 + 14i at 9° from a."]}, "run_times": {"this_property": ["r²SCAN single point with independent-particle optics (10 atoms, 288 k-points, 144-point k-mesh for the optics, 166 bands, k·p interpolation between the k-points): 50 s on 16 vCPUs (AMD EPYC)."]}}